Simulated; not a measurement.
{"formula": "CuScSnSe3", "space_group": "Pnma", "property": "Mössbauer parameters", "of": {"nucleus": "119Sn"}, "method": {"name": "r²SCAN", "program": "dft", "known_error": "In our tests its isomer shifts missed 27 measured ones by 0.12 mm/s on average, and its splittings were typically a quarter off, and too large for tin(II)."}, "notes": ["The parameters are for atoms at rest. Velocities are for the γ ray of 23.87 keV. The splitting has the sign of eQVzz, for the excited level's tabulated quadrupole moment Q of −132 mb (Stone, IAEA, INDC(NDS)-0833, 2021).", "The isomer shift is against CaSnO₃ or SnO₂, from the density at the nucleus by a straight line that is fitted to the measured shifts of 27 sites. How well it ranks similar crystals hasn't been tested.", "Spin–orbit coupling is left out, which can move the gradients at and beside Sn. In our tests it moved some heavy elements' by next to nothing, and Bi's in Bi₂Se₃ by over half.", "Where the asymmetry is near 1, the signs and Vzz's axis say little.", "The remaining notes are on the crystal's structure and ground state.", "r²SCAN puts Cu's and Ag's filled d levels too high, so such a compound's gap is typically 0.6 to 1.1 eV too narrow, and can close."], "structure": {"cell": {"a": 9.972, "b": 3.947, "c": 14.482}, "sites": [["Cu", "4c", 0.1456, 0.25, 0.1276], ["Sc", "4c", 0.3393, 0.25, 0.4598], ["Sn", "4c", 0.4508, 0.25, 0.8405], ["Se", "4c", 0.225, 0.25, 0.2874], ["Se", "4c", 0.3272, 0.25, 0.0171], ["Se", "4c", 0.4941, 0.25, 0.6128]], "relaxed_in": "r²SCAN", "starting_structure": "a calculated one from the Open Quantum Materials Database"}, "values": {"sites": {"Sn": {"isomer_shift_mm_per_s": 3.48, "quadrupole_splitting_mm_per_s": -1.15, "Vzz_1e21_V_per_m2": 12.3, "asymmetry": 0.9, "Vzz_axis": "at 81° to its shortest bond (to Se)"}}}, "ground_state": {"method": "r²SCAN", "program": "dft", "energy_above_hull_meV_per_atom": 24, "magnetic_order": "none"}, "notes_on_the_results": {"notes": ["By Löwdin's projections, Sn's valence shell holds 1.86 s and 1.73 p electrons, of which the p orbital along the axis of Vzz holds 0.50 electrons, and the two across it 0.61 each on average. These counts move charge from anions to cations, so they compare only between sites with like neighbours, and to about 0.03 electron. In our tests an imbalance of under 0.2 electron followed the gradient poorly. In a few test crystals an s electron was worth about +3.6 mm/s of shift, and a p electron −0.4."]}, "run_times": {"this_property": ["r²SCAN single point with electric field gradients (24 atoms, 72 k-points): 22 s on 16 vCPUs (AMD EPYC).", "r²SCAN single point (24 atoms, 72 k-points): 37 s on 16 vCPUs (AMD EPYC).", "Together these used 16 vCPU-minutes."]}}